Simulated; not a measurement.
{"formula": "ZnWO4", "space_group": "P2/c", "property": "relaxed structure and ground state", "method": {"name": "PBE+U (U = 6.2 eV on W)", "program": "dft", "in_general": "The crystal is relaxed with density functional theory in a plane-wave PAW code, using PBE+U, with spin. That is PBE, a GGA functional, with Dudarev's U of 2.4 eV on V, 2.8 eV on Cr, 3.9 eV on Mn, 3.5 eV on Fe, 3.32 eV on Co, 6.2 eV on Ni, 4.38 eV on Mo and 6.2 eV on W. DFT starts from a learned potential's guess (PET-MAD or PET-OMat) where that lies near the starting structure, and from the starting structure too where the guess goes far. A few collinear magnetic orders are tried wherever a moment survives, and the relaxation keeps the starting symmetry unless such an order, or an order of the orbitals, lowers it. All this is at 0 K, for perfectly ordered crystals, without zero-point energy, spin–orbit coupling or long-range dispersion forces. Each U acts on the metal's d orbitals, made orthogonal to its neighbours' orbitals. The values are those that Wang et al. use (2021, Sci. Rep. 11, 15496), but we refitted V's, Cr's and Fe's to measured enthalpies, since theirs act on other orbitals and are too strong on these. With a U the d electrons can settle in several states, so the DFT code searches for the lowest within the cell. Where its orbitals have less symmetry than the crystal, the atoms are free to follow.", "caveats": ["The reference energies of O₂, F₂, Cl₂ and each metal with a U, and most values of U, were fitted to measured formation enthalpies, which may have included this crystal's."]}, "structure": {"cell": {"a": 4.737, "b": 5.807, "c": 4.976, "beta": 91.03}, "sites": [["Zn", "2e", 0, 0.1802, 0.25], ["W", "2f", 0.5, 0.6805, 0.25], ["O", "4g", 0.2441, 0.1272, 0.5968], ["O", "4g", 0.2858, 0.3941, 0.0632]], "relaxed_in": "PBE+U (U = 6.2 eV on W)", "starting_structure": "a measured one from the Crystallography Open Database", "before_relaxation": {"space_group": "P2/c", "cell": {"a": 4.699, "b": 5.729, "c": 4.937, "beta": 90.61}, "sites": [["Zn", "2e", 0, 0.184, 0.25], ["W", "2f", 0.5, 0.6826, 0.25], ["O", "4g", 0.2435, 0.1223, 0.6004], ["O", "4g", 0.2831, 0.3949, 0.0637]]}}, "values": {"volume_Å3_per_atom": 11.4, "density_g_per_cm3": 7.6, "formation_energy_eV_per_atom": -2.048, "band_gap_eV": 3.13, "least_direct_gap_eV": 3.17, "magnetic_order": "none"}, "measured": ["Measured at 293 K: a = 4.699 Å, b = 5.729 Å, c = 4.937 Å and β = 90.61° (Acta Chemica Scandinavica, 1999; COD 1520641). The relaxed volume is 3.0% larger. In the measured cell, the relaxed fractional coordinates put every atom within 0.04 Å of its measured place."], "notes_on_the_results": {"notes": ["Relaxed ZnWO₄: space group P2/c, 12 atoms in the primitive cell, 11.40 Å³ per atom, 7.60 g/cm³", "Neighbours: Zn has 6 O (2 at 2.07, 2 at 2.08 and 2 at 2.27 Å) [ZnO₆ octahedron, angles 76 to 106°]. W has 6 O (2 at 1.81, 2 at 1.92 and 2 at 2.15 Å) [WO₆ octahedron, uneven bonds, angles 74 to 104°]. O1 has 1 W at 1.81 Å and 2 Zn at 2.08 and 2.27 Å. O2 has 2 W at 1.92 and 2.15 Å and 1 Zn at 2.07 Å. The shortest Zn–Zn distance is 3.25 Å, W–W 3.25 Å and Zn–W 3.50 Å.", "Formation energy: −2.048 eV per atom, from hcp Zn (space group P6_3/mmc), W's fitted energy and O₂'s fitted energy.", "Magnetism: no moments survive from a start with parallel spins.", "Occupations of the d shells' natural orbitals, out of 1 for each spin, with U = 6.2 eV on W: W, 0.39 × 2, 0.35, 0.34, 0.31 in both spins.", "Band gap (PBE+U): 3.13 eV, indirect, from a point near k = (0.23, 0.5, 0.39) to the zone-boundary point k = (0, 0.5, 0). The least direct gap is 3.17 eV, at the zone-boundary point k = (0, 0.5, 0). Here k is in the reciprocal axes of the conventional cell."]}, "run_times": {"this_calculation": ["PBE+U single point, 2 runs (12 atoms): 10 s (72 k-points, spin-polarised) and 40 s (300 k-points) on 4 vCPUs (Intel Xeon).", "PBE+U relaxation (12 atoms, 72 k-points, 11 steps): 1.7 min on 4 vCPUs (Intel Xeon).", "PBE+U single point with band energies (12 atoms, 300 k-points, bands at 148 k-points): 10 s on 16 vCPUs (Intel Xeon).", "PBE+U single point with band energies, 2 runs (12 atoms, 300 k-points): 14 s (bands at 16 k-points) and 44 s (bands at 50 k-points) on 4 vCPUs (Intel Xeon).", "Together these used 17 vCPU-minutes."]}}